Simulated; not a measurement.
{"formula": "PdSe2", "space_group": "Pbca", "property": "dilute substitutional solute", "of": {"solute": "V"}, "method": {"name": "r²SCAN+rVV10 supercell, relaxed in a fixed cell and corrected for its strain", "program": "dft", "known_error": "In pure non-magnetic metals, plain r²SCAN missed 22 measured heats of solution by 0.13 eV on average and up to 0.5, 32 changes of volume by 0.6 Å³ and up to 3.8, with transition metals' the worst, and 18 bindings with a vacancy by 0.07 eV and up to 0.2, and all three heats at saturation were 0.3 to 0.7 eV too high; no compound was checked."}, "notes": ["One atom of V took the place of one of Pd or Se in a supercell of 48 atoms that repeats every 11.3 Å, and the atoms were relaxed in the fixed cell. Each of two unlike sites was calculated.", "No site between the atoms was calculated. Each relaxation kept its starting symmetry, so a lower form with less would have been missed. Zero-point motion and the entropy of vibrations are left out.", "The remaining notes are on the crystal's structure and ground state.", "A real form can lie above another if it is made at high pressure or temperature. DFT can also misrank two forms, as r²SCAN puts rutile above anatase, and hcp Co above bcc."], "caution": "Some of these results are doubtful; see the notes after them.", "structure": {"cell": {"a": 5.772, "b": 5.899, "c": 7.706}, "sites": [["Pd", "4a", 0, 0, 0], ["Se", "8c", 0.1116, 0.1186, 0.4063]], "relaxed_in": "r²SCAN+rVV10", "starting_structure": "a measured one from the Crystallography Open Database"}, "values": {"replaces": "Pd", "heat_of_solution_from_its_element_eV": -1.56, "chemical_potential_of_the_replaced_atom_for_that_heat_from_its_element_eV": -0.94, "heat_of_solution_at_saturation_eV": 1.01, "change_of_volume_Å3_per_solute_atom": -1.6, "solute_moment_μB": 2.2}, "ground_state": {"method": "r²SCAN+rVV10", "program": "dft", "energy_above_hull_meV_per_atom": 9, "magnetic_order": "none"}, "notes_on_the_results": {"notes": ["Its heat of solution on Pd is −1.56 eV, counted from bcc V (space group Im-3m), so dissolving it gives off heat. That is for the growth of the host that favours the solute most, with a chemical potential, counted from the element at 0 K, of −0.94 eV for Pd, in equilibrium with elemental Se. It would be 1.31 eV on Se, in the growth that favours each. At saturation the heat on Pd is 1.01 eV, with chemical potentials, counted from the elements at 0 K, of −2.55 eV for V and −0.92 eV for Pd, in equilibrium with solid V₅Se₈ from the Materials Project and solid V₂Se₉ from the Materials Project. The higher that is, the less dissolves.", "Relaxing moves the nearest atoms: 4 Se by 0.07 Å outwards on average. By the cell's stress and the host's bulk modulus, each atom of V would shrink the crystal by 1.6 Å³, or 7% of a mean atom's volume. The V has a moment of 2.21 μB. A real solute's may fluctuate or be screened, which this calculation can't show, and its size and heat depend on it.", "The whole cell has a net moment of 3.0 μB.", "Only the neutral solute was calculated. The host's bands only touch or overlap slightly, so the real crystal may have a gap, and a charged solute may then cost less.", "The remaining notes are on the crystal's structure and ground state.", "The crystal lies 9 meV per atom above another structure of this formula, one built by analogy with a form of PtSe₂, in space group P-3m1.", "The ground state's bands, in r²SCAN+rVV10, touch or overlap only slightly, and that functional can close a real gap."]}, "run_times": {"this_property": ["Choice of a supercell: 2 s on 16 vCPUs (Intel Xeon).", "r²SCAN+rVV10 single point, 7 runs: from 14 s (12 atoms, 500 k-points) to 7.9 min (48 atoms, 5×5×5 k-mesh, spin-polarised) on 16 vCPUs (AMD EPYC), summing to 16 min.", "r²SCAN+rVV10 relaxation in a fixed cell, 6 runs (48 atoms, 16 k-points): from 53 s (5 steps) to 4.1 min (spin-polarised, 7 steps) on 16 vCPUs (AMD EPYC), summing to 10 min.", "Together these used 7.0 vCPU-hours.", "Its runs, timed or not, include those on the perfect crystal, but not any shared ones behind its elements' energies and its competing phases."]}}